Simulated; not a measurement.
{"film": "amorphous Si₃N₄", "guest": "Bi", "charge": "+1", "method": "Plane-wave PAW DFT in our DFT code, at Γ, in fixed periodic cells with one added atom of the guest. Many starts were proposed by a learned potential, and r²SCAN found every structure here, with a cutoff of 330 eV, coarse grids and a held total spin. Energies are single points at those structures, with a free spin and the program's search for lower electronic states, in r²SCAN, r²SCAN+rVV10 and PBEsol at 570 eV, and in HSE06 and DD-PBE0 at 510 eV. (The cutoffs are smooth, and the program's warnings quote their upper ends, 10% higher.) Another method may prefer another site, spin or path than r²SCAN's. DD-PBE0 is PBE0 with 1/ε∞ of exact exchange, here 0.24. A full shell with a wide gap was tested for a magnetic state only in r²SCAN. There is no spin–orbit coupling, and no thermal or zero-point term. A cell's highest filled and lowest empty Kohn–Sham levels are given where they lie at the guest, shifted for its images, which can put them outside the gap.", "cells": "The film is modelled by 6 periodic cells, with no surface, which were chosen from 32 for a low energy, a wide gap and few dangling bonds. First learned NEP potentials quenched them from the melt at a median rate of about 20 K/ps and a chosen density, with springs against gas molecules, and the learned PET-MAD-S 1.6 annealed those. r²SCAN, in an earlier build of our DFT code, then aged each by keeping whichever of over 100 local disturbances lowered it, and r²SCAN+rVV10 relaxed it to zero stress. This record uses 4 of them.", "check_against_measurements": "This film and charge haven't been checked. In the method's main check, which it missed, singly charged ions' barriers in SiO₂ and As₂Se₃ were about a quarter too low. Six looser comparisons were from 56% too low to 31% too high, and four disputed or doubtful measurements were missed by factors of 2 to 9.", "known_errors": "Cells' barriers scatter by a median 21% of their mean. A missed chain leaves a barrier too high, and a missed site too low. Searched twice as hard from another seed, 11 barriers under 2.8 eV moved by a mean of 7% (37% at worst). Higher ones are usually too high: 11 moved by a mean of 12% (39% at worst), mostly downwards. The RPA, at r²SCAN's structures, differed from 113 full shells' barriers by a mean of 4%, and VASP's r²SCAN from 14 barriers by 1%. In cells four times as large, 9 barriers at charge +1 moved by a mean of 1.4%, and 3 other saddles weren't found again. Real films have rarer and deeper traps, and other defects, than a few small cells do.", "film_alone": {"atoms_in_a_cell": {"N": 64, "Si": 48}, "density_g_per_cm3": 3.08, "r²SCAN_permittivity_at_Γ_as_a_median_of_three_cells": {"static": 8.44, "optical": 4.11}, "gap_at_Γ_eV": {"r²SCAN": 3.44, "r²SCAN+rVV10": 3.4, "PBEsol": 2.91, "HSE06": 4.31, "DD-PBE0": 4.98}, "flaws_summed_over_these_cells": {"N with 4 bonds": 14, "N with 2 bonds": 8, "Si with 5 bonds": 6}}, "definitions": "A cell's barrier is the highest top on the lowest chain of hops found that takes the guest from its lowest site to a site at least 10 Å away, and counts from the lowest site. The search, in r²SCAN, pulled the guest from the low sites in many directions, ran elastic bands between some of them, converged the saddles that mattered, and relaxed to both sides of each. The other methods were run only at the first site and r²SCAN's one or two highest tops, so they can miss their own highest. It's that atom's own barrier, with no field and no other defect. The charge is the whole cell's, and the barrier has no correction for its images. The film's strain energy is that of its atoms as they stand, with the guest taken away, over the untouched film. Its lasting change compares the last site with the first, each emptied and relaxed. Two of the film's atoms count as bonded up to 0.33 Å over their covalent radii's sum, unless both are Si, Ge, B or P and they share two or more N, O or C neighbours. A bond is listed as broken or made only if their distance also changes by over 0.5 Å, and a metal's contacts with metals, Si or Ge aren't listed.", "this_charge's_mean_energy_over_the_stablest_at_mid-gap_eV": {"r²SCAN": 0.0, "HSE06": 0.0}, "methods_spread_percent_of_r²SCAN's": 7, "methods_agree_on_the_cells'_order": true, "rates": {"about": "log₁₀ of the rate a second of such a move, from each method's mean barrier, with an assumed prefactor of 10¹³ a second, no field, and the film and the charge unchanged. An error of 0.2 eV is 1.5 powers of ten at 400 °C.", "100 °C": {"r²SCAN": -60.9, "r²SCAN+rVV10": -61.0, "PBEsol": -55.9, "HSE06": -59.8, "DD-PBE0": -59.9, "r²SCAN's_slowest_and_fastest_cells": [-70.8, -48.1]}, "400 °C": {"r²SCAN": -28.0, "r²SCAN+rVV10": -28.0, "PBEsol": -25.2, "HSE06": -27.4, "DD-PBE0": -27.4, "r²SCAN's_slowest_and_fastest_cells": [-33.4, -20.9]}}, "by_cell": {"cell 1": {"search": "8 paths that a learned potential proposed, 711 pulls (235 of them drawing together atoms of the film that had lost a bond) and 18 bands met 174 sites and 59 converged saddles, in 21,801 force calls, of which the last 8,009 gained little or nothing. It had gone on from a lower site that was found after it first ended.", "r²SCAN": {"lowest_site": {"film's_bonds_changed": {"broken": {"Si–N": 4}, "made": {"Si–N": 7}}, "neighbours_Å": "N 2.29, N 2.59, N 2.68, N 2.77, Si 2.79", "guest's_Bader_charge_e": 0.99, "cell's_moment_μB": 0, "highest_filled_level": {"over_the_film's_valence_edge_eV": 0.1, "share_on_the_guest": 0.34}, "lowest_empty_level": {"over_the_film's_valence_edge_eV": 2.75, "share_on_the_guest": 0.42}, "film's_strain_energy_eV": 1.82, "atoms_within_3.6_Å_of_the_guest_xyz": "N 1.39 1.75 -0.53; N 1.93 -1.09 1.33; N -0.52 1.01 -2.43; N -1.87 -2.02 -0.33; Si 1.91 -2.02 -0.25; Si 1.25 1.07 -2.42; N -1.75 2.35 -0.53; Si -0.75 -2.99 0.72; N -0.45 -2.23 2.23; N 0.34 2.43 2.07; Si 1.00 -1.47 2.75; Si 0.93 3.09 0.59; N 0.55 0.07 3.34; N 0.72 -3.34 -0.04; N 1.08 -0.55 -3.24; Si -3.18 1.45 -0.71; Si 3.13 1.52 -0.84"}, "highest_top": {"distance_from_the_lowest_site_Å": 9.7, "film's_bonds_changed_since_then": {"broken": {"Si–N": 13}, "made": {"Si–N": 9}}, "neighbours_Å": "N 2.31, N 2.35, N 2.57, Si 2.64, N 2.67, N 2.78", "guest's_Bader_charge_e": 0.88, "cell's_moment_μB": 0, "highest_filled_level": {"over_the_film's_valence_edge_eV": 0.65, "share_on_the_guest": 0.32}, "lowest_empty_level": {"over_the_film's_valence_edge_eV": 1.91, "share_on_the_guest": 0.11}, "film's_strain_energy_eV": 2.13, "atoms_within_3.6_Å_of_the_guest_xyz": "N -2.02 -0.64 -0.91; N 1.38 -1.86 -0.39; N 1.59 -0.25 1.99; Si 0.03 0.33 2.62; N -0.03 1.94 1.84; N -1.06 1.96 -1.67; Si -2.49 -1.19 0.76; N 1.30 0.16 -2.58; Si 2.36 -1.37 0.97; Si -2.47 1.23 -1.00; Si 1.34 -1.53 -2.12; N -1.64 -0.25 2.74; N -2.62 1.72 0.66; Si 0.08 1.45 -2.94; Si -1.73 -1.82 -2.28; Si 1.27 3.02 1.24; N -0.12 -2.33 -2.63; Si -1.65 2.64 1.72; N 2.66 2.31 0.56"}, "hops": [{"top_eV": 2.26, "neighbours_at_the_top_Å": "N 2.51, N 2.57, N 2.74", "next_site_eV": 1.14, "neighbours_there_Å": "N 2.23, N 2.38, N 2.69, Si 2.71", "guest_moves_Å": 1.9, "film's_largest_move_Å": 2.3, "lesser_sites_passed": 2}, {"top_eV": 1.68, "neighbours_at_the_top_Å": "N 2.53, N 2.54", "next_site_eV": 0.44, "neighbours_there_Å": "N 2.49, N 2.59, N 2.63, Si 2.65, N 2.76", "guest_moves_Å": 1.7, "film's_largest_move_Å": 1.8, "lesser_sites_passed": 2}, {"top_eV": 3.49, "top_is": "the highest point of a pull or a band, as no saddle converged", "neighbours_at_the_top_Å": "N 2.43, N 2.51, N 2.71, N 2.77, Si 2.82", "next_site_eV": 0.5, "neighbours_there_Å": "N 2.41, N 2.53, N 2.71, Si 2.77, N 2.77", "guest_moves_Å": 0.3, "film's_largest_move_Å": 1.9, "lesser_sites_passed": 7}, {"top_eV": 4.41, "neighbours_at_the_top_Å": "N 2.23, N 2.26, Si 2.51, N 2.57, Si 3.07", "next_site_eV": 1.64, "neighbours_there_Å": "N 2.18, N 2.28, N 2.58, Si 2.58", "guest_moves_Å": 6.6, "film's_largest_move_Å": 0.7, "lesser_sites_passed": 4}, {"top_eV": 3.52, "neighbours_at_the_top_Å": "N 2.30, N 2.37, N 2.62, N 2.70", "next_site_eV": 2.1, "neighbours_there_Å": "N 2.16, N 2.39, N 2.54, Si 2.62", "guest_moves_Å": 2.9, "film's_largest_move_Å": 0.7, "lesser_sites_passed": 2}, {"neighbours_at_the_top_Å": "N 2.31, N 2.35, N 2.57, Si 2.64, N 2.67, N 2.78", "next_site_eV": 3.3, "neighbours_there_Å": "N 2.35, N 2.43, N 2.47, Si 2.51, N 2.55", "guest_moves_Å": 2.5, "film's_largest_move_Å": 1.6}], "film's_bonds_changed_at_the_end": {"broken": {"Si–N": 13}, "made": {"Si–N": 9}}, "lasting_change_in_the_film_eV": -0.49}}, "cell 2": {"search": "5 paths that a learned potential proposed, 406 pulls (170 of them drawing together atoms of the film that had lost a bond) and 15 bands met 151 sites and 35 converged saddles, in 13,986 force calls, of which the last 7,615 gained little or nothing.", "r²SCAN": {"lowest_site": {"film's_bonds_changed": {"broken": {"Si–N": 3}, "made": {"Si–N": 1, "Si–Si": 1}}, "neighbours_Å": "N 2.21, N 2.23, N 2.48, N 2.64, N 2.65, N 2.67, N 2.73, Si 2.88", "guest's_Bader_charge_e": 1.75, "cell's_moment_μB": 0, "film's_strain_energy_eV": 7.15, "atoms_within_3.6_Å_of_the_guest_xyz": "N 0.94 1.59 -1.21; N 0.92 0.82 1.85; N -1.64 1.86 -0.16; N -1.81 -0.10 -1.92; N 2.18 -1.38 0.57; N -2.56 -0.76 0.23; N -0.45 -2.02 1.79; N -0.24 -2.22 -1.69; Si 2.48 0.27 1.41; Si -1.99 -1.70 -1.19; Si -2.73 0.68 -0.73; Si -0.28 2.80 -0.97; Si 1.11 -2.57 1.39; Si -0.67 -1.08 3.28; N -2.02 0.15 2.88"}, "highest_top": {"distance_from_the_lowest_site_Å": 8.3, "film's_bonds_changed_since_then": {"broken": {"Si–N": 5, "Si–Si": 1}, "made": {"Si–N": 7}}, "neighbours_Å": "N 2.15, Si 2.35, N 2.46, N 2.57, N 2.72, Si 2.72", "guest's_Bader_charge_e": 0.86, "cell's_moment_μB": 0, "highest_filled_level": {"over_the_film's_valence_edge_eV": 0.17, "share_on_the_guest": 0.23}, "lowest_empty_level": {"over_the_film's_valence_edge_eV": 1.94, "share_on_the_guest": 0.36}, "film's_strain_energy_eV": 7.59, "atoms_within_3.6_Å_of_the_guest_xyz": "N -0.69 1.15 -1.68; Si 0.63 -1.69 -1.51; N 2.09 -1.13 -0.61; N -0.44 2.44 0.68; N -1.23 -0.32 2.40; Si -1.06 1.42 2.07; Si 2.75 -0.45 0.86; Si -0.90 2.67 -0.98; N 1.74 -1.19 2.15; Si 0.33 -0.46 3.11; N 0.44 1.21 2.95; N -2.34 -2.15 0.74; N -1.84 -2.10 -1.83; N 2.82 1.29 1.24; Si -2.97 -1.37 -0.78; Si -0.97 -3.21 0.29; N 0.54 -3.24 -0.78; N -3.51 0.39 -0.17; Si -0.66 0.91 -3.39; N 0.56 -1.60 -3.15"}, "hops": [{"top_eV": 2.89, "neighbours_at_the_top_Å": "N 2.20, N 2.23, N 2.33, N 2.33", "next_site_eV": 1.18, "neighbours_there_Å": "N 2.14, N 2.24, N 2.29, N 2.63", "guest_moves_Å": 2.8, "film's_largest_move_Å": 1.2}, {"top_eV": 3.07, "neighbours_at_the_top_Å": "N 2.12, N 2.43, N 2.55, Si 2.57, N 2.64", "next_site_eV": 1.54, "neighbours_there_Å": "N 2.10, N 2.42, N 2.56, Si 2.62, N 2.72, Si 2.80", "guest_moves_Å": 2.0, "film's_largest_move_Å": 2.2, "lesser_sites_passed": 2}, {"top_eV": 4.35, "neighbours_at_the_top_Å": "N 2.26, N 2.38, Si 2.41, N 2.42, Si 2.46, Si 2.62, N 2.76", "next_site_eV": 2.18, "neighbours_there_Å": "N 2.19, N 2.22, N 2.47, Si 2.73", "guest_moves_Å": 4.6, "film's_largest_move_Å": 0.7, "lesser_sites_passed": 1}, {"top_eV": 3.65, "neighbours_at_the_top_Å": "N 2.25, N 2.27, N 2.46, Si 2.65", "next_site_eV": 1.25, "neighbours_there_Å": "N 2.13, N 2.25, N 2.25, Si 2.78, Si 2.97", "guest_moves_Å": 1.4, "film's_largest_move_Å": 2.2, "lesser_sites_passed": 1}, {"top_eV": 4.18, "top_is": "the highest point of a pull or a band, as no saddle converged", "neighbours_at_the_top_Å": "N 2.36, N 2.56, N 2.58, N 2.67, N 2.68, N 2.78, Si 2.89", "next_site_eV": 2.56, "neighbours_there_Å": "N 2.20, N 2.54, Si 2.55, N 2.60, N 2.79, Si 3.17", "guest_moves_Å": 2.3, "film's_largest_move_Å": 1.2, "lesser_sites_passed": 4}, {"top_eV": 5.77, "neighbours_at_the_top_Å": "N 2.15, Si 2.35, N 2.46, N 2.57, N 2.72, Si 2.72", "next_site_eV": 3.74, "neighbours_there_Å": "N 2.22, N 2.56, N 2.56, N 2.72, Si 2.80", "guest_moves_Å": 3.6, "film's_largest_move_Å": 1.3, "lesser_sites_passed": 3}], "film's_bonds_changed_at_the_end": {"broken": {"Si–N": 7, "Si–Si": 1}, "made": {"Si–N": 7}}, "lasting_change_in_the_film_eV": 2.02}}, "cell 3": {"search": "4 paths that a learned potential proposed, 339 pulls and 14 bands met 63 sites and 20 converged saddles, in 8,366 force calls, of which the last 4,983 gained little or nothing.", "r²SCAN": {"lowest_site": {"film's_bonds_changed": {"broken": {"Si–N": 1}}, "neighbours_Å": "N 2.34, N 2.37, N 2.69, N 2.76", "guest's_Bader_charge_e": 1.21, "cell's_moment_μB": 0, "lowest_empty_level": {"over_the_film's_valence_edge_eV": 2.1, "share_on_the_guest": 0.31}, "film's_strain_energy_eV": 2.95, "atoms_within_3.6_Å_of_the_guest_xyz": "N -0.10 -0.96 -2.13; N -1.64 -1.70 -0.05; N -0.28 -0.76 2.57; N -2.46 0.39 1.19; Si 1.07 0.20 -2.75; Si -2.90 -0.61 -0.23; N 1.27 2.72 0.37; N 2.33 0.82 -1.87; N 1.99 -2.01 1.37; Si -1.40 0.03 -2.84; Si -1.26 2.63 -1.35; Si 0.67 0.75 3.07; N -0.40 1.98 2.57; Si 0.71 -2.19 2.37; Si -0.18 3.08 1.28; N -1.64 2.94 0.31; Si -2.07 -0.55 2.63; N -2.85 0.18 -1.84; Si 2.69 1.90 1.01; Si -1.20 -3.30 -0.09; N -0.19 1.26 -3.30; N 2.30 1.12 2.52"}, "highest_top": {"distance_from_the_lowest_site_Å": 5.1, "film's_bonds_changed_since_then": {"broken": {"Si–N": 4}, "made": {"Si–N": 4}}, "neighbours_Å": "N 2.11, N 2.29, Si 2.51, N 2.77, Si 3.01", "guest's_Bader_charge_e": 0.96, "cell's_moment_μB": 0, "highest_filled_level": {"over_the_film's_valence_edge_eV": 0.09, "share_on_the_guest": 0.23}, "film's_strain_energy_eV": 8.71, "atoms_within_3.6_Å_of_the_guest_xyz": "N 0.89 -1.53 1.16; N -1.87 -1.04 -0.81; Si 2.17 -0.36 -1.21; Si 1.00 -0.49 2.44; N -1.50 1.87 -1.40; Si -1.86 0.23 -2.08; N -0.84 2.52 1.34; N -0.47 -0.27 -2.94; Si -2.11 2.14 0.23; N -0.57 0.06 3.02; N 3.04 0.86 -0.33; N 2.11 0.81 2.26; Si -0.88 -3.14 -0.44; Si -3.30 -0.81 0.15; N -3.26 0.87 0.58; N 2.19 0.69 -2.56; Si -0.88 1.77 2.94; N 0.74 -3.39 -0.72; N -1.17 -3.11 1.25"}, "hops": [{"top_eV": 3.04, "neighbours_at_the_top_Å": "N 2.42, N 2.44, N 2.54, Si 2.57, N 2.78, N 2.79", "next_site_eV": 1.73, "neighbours_there_Å": "N 2.48, N 2.50, Si 2.58, N 2.67", "guest_moves_Å": 0.4, "film's_largest_move_Å": 2.2}, {"top_eV": 5.76, "neighbours_at_the_top_Å": "N 2.13, N 2.25, N 2.48, N 2.64, Si 2.69", "next_site_eV": 3.35, "neighbours_there_Å": "N 2.08, N 2.24, N 2.48, N 2.52, N 2.54, Si 2.57, N 2.68", "guest_moves_Å": 3.1, "film's_largest_move_Å": 0.4, "lesser_sites_passed": 1}, {"top_eV": 5.69, "neighbours_at_the_top_Å": "N 2.07, N 2.14, N 2.47, N 2.49, Si 2.59, N 2.66, Si 2.67", "next_site_eV": 4.67, "neighbours_there_Å": "N 2.10, N 2.13, Si 2.58, N 2.59, N 2.63, N 2.70, N 2.73", "guest_moves_Å": 0.4, "film's_largest_move_Å": 1.8}, {"top_eV": 5.88, "neighbours_at_the_top_Å": "N 2.06, N 2.11, Si 2.48, N 2.71", "next_site_eV": 4.31, "neighbours_there_Å": "N 2.10, N 2.19, Si 2.58, Si 3.05", "guest_moves_Å": 1.3, "film's_largest_move_Å": 0.4}, {"top_eV": 6.2, "neighbours_at_the_top_Å": "N 2.11, N 2.29, Si 2.51, N 2.77, Si 3.01", "next_site_eV": 3.03, "neighbours_there_Å": "N 2.37, N 2.47, N 2.50, Si 2.59, N 2.61, Si 3.09", "guest_moves_Å": 3.8, "film's_largest_move_Å": 2.2, "lesser_sites_passed": 4}, {"top_eV": 3.67, "neighbours_at_the_top_Å": "N 2.46, Si 2.56, N 2.63, N 2.65, N 2.77, Si 2.85", "next_site_eV": 2.45, "neighbours_there_Å": "N 2.15, N 2.35, Si 2.52, N 2.59, N 2.71, Si 2.89", "guest_moves_Å": 1.9, "film's_largest_move_Å": 0.4}], "film's_bonds_changed_at_the_end": {"broken": {"Si–N": 1}, "made": {"Si–N": 1}}, "lasting_change_in_the_film_eV": 0.0}}, "cell 4": {"search": "10 paths that a learned potential proposed, 560 pulls (200 of them drawing together atoms of the film that had lost a bond) and 17 bands met 175 sites and 65 converged saddles, in 19,891 force calls, of which the last 7,259 gained little or nothing.", "r²SCAN": {"lowest_site": {"film's_bonds_changed": {"broken": {"Si–N": 2}, "made": {"Si–N": 1, "Si–Si": 1}}, "neighbours_Å": "N 2.12, N 2.41, N 2.45, N 2.67, N 2.71", "guest's_Bader_charge_e": 1.66, "cell's_moment_μB": 0, "lowest_empty_level": {"over_the_film's_valence_edge_eV": 1.96, "share_on_the_guest": 0.44}, "film's_strain_energy_eV": 4.04, "atoms_within_3.6_Å_of_the_guest_xyz": "N 0.41 -1.18 1.71; N 1.99 1.36 0.16; N -0.98 1.77 1.38; N 0.67 1.42 -2.16; N 1.54 -2.16 -0.58; Si 0.86 -2.64 0.95; Si 1.39 2.59 -1.00; Si -2.36 2.06 0.28; N -1.72 2.41 -1.24; N -3.25 0.56 0.27; Si 1.25 -0.60 3.08; Si -1.37 0.98 2.95; Si 1.66 0.20 -3.00; Si 0.83 -2.63 -2.10; Si 2.41 1.75 1.82; Si -0.89 2.05 -2.70; N -0.82 -2.81 -2.03"}, "highest_top": {"distance_from_the_lowest_site_Å": 10.2, "film's_bonds_changed_since_then": {"broken": {"Si–N": 6, "Si–Si": 1}, "made": {"Si–N": 6}}, "neighbours_Å": "N 2.38, Si 2.80, Si 3.12", "guest's_Bader_charge_e": 0.71, "cell's_moment_μB": 0.0, "guest's_Hirshfeld_moment_μB": 0.03, "highest_filled_level": {"over_the_film's_valence_edge_eV": 0.42, "share_on_the_guest": 0.4}, "lowest_empty_level": {"over_the_film's_valence_edge_eV": 1.36, "share_on_the_guest": 0.45}, "film's_strain_energy_eV": 4.12, "atoms_within_3.6_Å_of_the_guest_xyz": "N 1.28 1.59 -1.23; Si -1.45 2.21 0.94; N 1.13 -0.63 2.48; N -0.18 2.08 2.15; N -0.06 -2.67 -1.37; N 2.35 -1.93 0.14; N -1.96 -0.93 -2.13; Si -0.19 2.41 -1.86; Si 1.56 -2.10 1.63; N -2.74 1.17 0.93; Si 1.58 -2.33 -1.34; N -1.05 2.96 -0.50; Si 0.06 0.61 3.14; N 1.82 -1.09 -2.47; Si 2.42 0.51 -2.16; N -2.32 -2.49 0.18; Si -0.82 -3.34 0.03; N 2.93 1.73 0.91; N 0.20 -3.21 1.46; Si -0.80 -2.03 -2.80; Si 2.15 2.83 -0.16"}, "hops": [{"top_eV": 2.41, "neighbours_at_the_top_Å": "N 2.15, N 2.29, N 2.35, N 2.65, N 2.76, N 2.78", "next_site_eV": 0.72, "neighbours_there_Å": "N 2.22, N 2.34, N 2.38, N 2.48, N 2.77", "guest_moves_Å": 3.0, "film's_largest_move_Å": 0.5}, {"top_eV": 1.96, "neighbours_at_the_top_Å": "N 2.29, N 2.55, N 2.60, N 2.79", "next_site_eV": 1.68, "neighbours_there_Å": "N 2.36, N 2.39, N 2.40, N 2.70", "guest_moves_Å": 1.6, "film's_largest_move_Å": 0.6}, {"top_eV": 4.98, "neighbours_at_the_top_Å": "N 2.25, N 2.35, N 2.46, N 2.76", "next_site_eV": 2.47, "neighbours_there_Å": "N 2.14, N 2.35, N 2.35", "guest_moves_Å": 0.3, "film's_largest_move_Å": 1.3, "lesser_sites_passed": 3}, {"top_eV": 4.31, "neighbours_at_the_top_Å": "N 2.25, N 2.28, N 2.33, N 2.56, N 2.68, N 2.79", "next_site_eV": 3.9, "neighbours_there_Å": "N 2.14, N 2.25, N 2.37, N 2.50", "guest_moves_Å": 3.5, "film's_largest_move_Å": 0.8, "lesser_sites_passed": 1}, {"top_eV": 5.14, "neighbours_at_the_top_Å": "N 2.14, N 2.35, N 2.55, Si 2.66, N 2.67, Si 2.83", "next_site_eV": 4.42, "neighbours_there_Å": "N 2.28, N 2.53, Si 2.83", "guest_moves_Å": 1.7, "film's_largest_move_Å": 1.2, "lesser_sites_passed": 3}, {"top_eV": 5.37, "neighbours_at_the_top_Å": "N 2.38, Si 2.80, Si 3.12", "next_site_eV": 4.97, "neighbours_there_Å": "N 2.40, N 2.43, N 2.43, N 2.53, Si 2.65", "guest_moves_Å": 2.3, "film's_largest_move_Å": 1.1}], "film's_bonds_changed_at_the_end": {"broken": {"Si–N": 7, "Si–Si": 1}, "made": {"Si–N": 6}}, "lasting_change_in_the_film_eV": 2.98}}}, "doubts": ["Some of these results are doubtful; see the notes after them."], "notes_on_the_results": {"doubts": ["At the lowest site in cell 1, the guest binds to or undoes a flaw of the cell's own (N with 2 bonds, N with 4 bonds), which may hold some of the charge, and may be rarer in a real film.", "At the lowest site in cell 2, the guest binds to or undoes a flaw of the cell's own (N with 4 bonds, Si with 5 bonds), which may hold some of the charge, and may be rarer in a real film.", "In cell 2 the guest leaves the film damaged, so a lower way probably exists, which may be a collective one.", "At the lowest site in cell 3, the guest binds to or undoes a flaw of the cell's own (N with 2 bonds, N with 4 bonds), which may hold some of the charge, and may be rarer in a real film.", "In cell 3 the guest leaves the film damaged, so a lower way probably exists, which may be a collective one.", "At the lowest site in cell 4, the guest binds to or undoes a flaw of the cell's own (N with 2 bonds, N with 4 bonds), which may hold some of the charge, and may be rarer in a real film.", "In cell 4 the guest leaves the film damaged, so a lower way probably exists, which may be a collective one."]}, "run_times": ["further relaxations at one charge, in r²SCAN at the searches' cutoff, in our DFT code, 4 runs (113 atoms): 725 to 1,090 s each on 8 vCPUs (AMD EPYC).", "a stretch of the search for hops, in r²SCAN at the searches' cutoff, in our DFT code, 10 runs (113 atoms): 665 to 7,413 s each on 8 vCPUs (AMD EPYC).", "searches for saddles and their ends with a learned potential, and not DFT, 10 runs (113 atoms): 150 to 452 s each on one shared H100.", "saddles from proposed paths, in r²SCAN at the searches' cutoff, in our DFT code, 4 runs (113 atoms): 1,266 to 3,376 s each on 8 vCPUs (AMD EPYC).", "a stretch of the search for hops, in r²SCAN at the searches' cutoff, in our DFT code, 6 runs (113 atoms): 1,116 to 7,539 s each on 16 vCPUs (Intel Xeon, Intel Xeon 6975P-C).", "relaxations of the film with the guest taken out, in r²SCAN at the searches' cutoff, in our DFT code, 5 runs (112 atoms): 122 to 410 s each on 4 vCPUs (AMD EPYC, AMD EPYC 9755, Intel Xeon).", "a stretch of the search for hops, in r²SCAN at the searches' cutoff, in our DFT code, 3 runs (113 atoms): 307 to 766 s each on one H100.", "saddles from proposed paths, in r²SCAN at the searches' cutoff, in our DFT code (113 atoms): 58 s on one H100.", "bands that could complete a lower chain, in r²SCAN at the searches' cutoff, in our DFT code, 5 runs (113 atoms): 35 to 76 s each on one H100.", "single points in r²SCAN, with the search for lower states, in our DFT code, 16 runs (112 to 113 atoms): 42 to 752 s each on 8 vCPUs (AMD EPYC, AMD EPYC 9755, Intel Xeon, Intel Xeon 6975P-C).", "single points in r²SCAN, then r²SCAN+rVV10, then PBEsol, with the search for lower states, in our DFT code, 9 runs (113 atoms): 72 to 345 s each on 8 vCPUs (AMD EPYC, AMD EPYC 9755, Intel Xeon 6975P-C).", "single points in HSE06, then DD-PBE0, with the search for lower states, in our DFT code, 4 runs (113 atoms): 25 to 29 s each on one H100.", "single points in HSE06, then DD-PBE0, with the search for lower states, in our DFT code, 4 runs (113 atoms): 315 to 1,377 s each on 16 vCPUs (AMD EPYC, Intel Xeon).", "single points in HSE06, then DD-PBE0, with the search for lower states, in our DFT code (113 atoms): 24 s on one H200."]}